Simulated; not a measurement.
{"formula": "BaS", "space_group": "Pm-3m", "property": "Bader charges", "method": {"name": "r²SCAN+rVV10, with Bader's analysis of the density", "program": "our DFT code", "known_error": "In our tests on over 100 crystals, our DFT code's and VASP's mean charges of an element differed by 0.01 e in the median, and by about 0.3 e at most, in perchlorates, where our DFT code's match a calculation with all the electrons."}, "notes": ["A Bader charge is not an oxidation state: in a salt it's usually smaller, and in an alloy it also counts how the atoms share the space.", "Our own script averages the atoms' charges, and gives any maximum of the density on a bond between two like atoms of a non-metal or metalloid to those atoms.", "The remaining notes are on the crystal's structure and ground state.", "The gap in r²SCAN+rVV10 is typically 20 to 30% too narrow, by our tests."], "values": {"mean_charges_e": {"Ba": 1.44, "S": -1.44}, "mean_basin_volumes_Å3": {"Ba": 25.2, "S": 30.2}}, "structure": {"cell": {"a": 3.811}, "sites": [["Ba", "1a", 0, 0, 0], ["S", "1b", 0.5, 0.5, 0.5]], "relaxed_in": "r²SCAN+rVV10", "starting_structure": "a calculated one from the Materials Cloud three-dimensional crystals database, as copied in the data set Massive Atomic Diversity"}, "ground_state": {"method": "r²SCAN+rVV10", "program": "our DFT code", "energy_above_hull_meV_per_atom": 158, "magnetic_order": "none"}, "notes_on_the_results": {"notes": ["The remaining notes are on the crystal's structure and ground state.", "The crystal lies 158 meV per atom above another structure of this formula, a measured one (COD 9008600) in space group Fm-3m."]}, "run_times": {"this_property": ["Our DFT code, r²SCAN+rVV10 single point with Bader charges (2 atoms, 686 k-points): 3 s on 4 vCPUs (AMD EPYC)."]}}